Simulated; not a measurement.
{"formula": "KLuCoO3", "space_group": "Cmcm", "property": "effective masses", "method": {"name": "r²SCAN+U without spin–orbit coupling or phonons, as the bare bands' conductivity masses, averaged over each edge's carriers at 300 K", "program": "The DFT code and BoltzTraP2 26.3.1"}, "notes": ["A carrier's mass is the harmonic mean over directions.", "The distance to the next band is the least at one k-point, among the states within 0.1 eV of the edge.", "r²SCAN puts lutetium's filled 4f level too high, so it may form the valence top here or mix into it, where a real crystal's doesn't.", "The moments are held in their order, which a real crystal may have lost at 300 K. Another order, even of nearly the same energy, can halve or double a heavy mass.", "Values are capped at 50 mₑ. A heavier mass is only rough, and the interpolation's noise can make it far too light.", "These masses can depend strongly on the U, and with the same U two codes differed by a quarter in one of our tests. Real carriers in such a crystal may hop as small polarons, which are left out.", "The remaining notes are on the crystal's structure and ground state.", "In our tests on oxides, the gap in r²SCAN with a U missed measured ones by 0.5 eV on average, and was about as often too wide as too narrow.", "r²SCAN+U can choose the wrong magnetic order, or give one to a crystal that really has none."], "caution": "Some of these results are doubtful; see the notes after them.", "values": {"electron_mass_mₑ": 3.4, "electron_masses_by_direction_mₑ": {"along c": 2.0, "along a": 2.8, "along b": "over 50"}, "electron_density_of_states_mass_mₑ": 6.1, "effective_density_of_conduction_states_at_300_K_per_cm3": 3.8e+20, "distance_to_the_next_conduction_band_of_its_spin_eV": 0.15, "hole_mass_mₑ": 2.4, "hole_masses_by_direction_mₑ": {"along c": 1.6, "along a": 1.7, "along b": "over 50"}, "hole_density_of_states_mass_mₑ": 4.0, "effective_density_of_valence_states_at_300_K_per_cm3": 2e+20, "distance_to_the_next_valence_band_of_its_spin_eV": 0.17}, "structure": {"cell": {"a": 3.453, "b": 12.22, "c": 8.942}, "sites": [["K", "4c", 0, 0.2825, 0.25], ["Lu", "4a", 0, 0, 0], ["Co", "4c", 0, 0.5548, 0.25], ["O", "4c", 0, 0.9657, 0.25], ["O", "8f", 0, 0.3892, 0.5507]], "relaxed_in": "r²SCAN+U (U = 2.3 eV on Co)", "starting_structure": "a calculated one from the Open Quantum Materials Database"}, "ground_state": {"method": "r²SCAN+U", "program": "dft", "energy_above_hull_meV_per_atom": 120, "magnetic_order": "antiferromagnetic"}, "notes_on_the_results": {"notes": ["Electrons: 1.96 mₑ along c, 2.75 along a and 530 along b, with a harmonic mean of 3.43. Their density-of-states mass, with all bands and valleys, is 6.12 mₑ. At the edge's own wavevector, the next band of its spin lies 0.21 eV higher. Among the states within 0.1 eV of the edge, that vertical distance falls to about 0.15 eV.", "Holes: 1.58 mₑ along c, 1.68 along a and 140 along b, with a harmonic mean of 2.43. Their density-of-states mass, with all bands and valleys, is 3.95 mₑ. At the edge's own wavevector, the next band of its spin lies 0.30 eV lower. Among the states within 0.1 eV of the edge, that vertical distance falls to about 0.17 eV.", "The magnetic cell is twice as large as the crystal's primitive cell. That folds the bands, so the next band can be the same one, brought from another wavevector."], "on_the_method": {"known_error": "We have no test on magnets or on bands as narrow as its electrons', whose masses depend strongly on the functional and the U, and whose real carriers often hop as small polarons."}}, "run_times": {"this_property": ["r²SCAN+U single point with band energies, 7 runs (24 atoms, 120 k-points, spin-polarised): from 46 s (bands at 50 k-points) to 4.5 min (bands at 160 k-points) on 16 vCPUs, summing to 15 min.", "BoltzTraP2, band interpolation and Boltzmann transport (24 atoms, 12 bands, 556 irreducible k-points): 6 s on 4 vCPUs (AMD EPYC).", "Together these used 4.0 vCPU-hours."]}}